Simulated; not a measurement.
{"formula": "Tl3BiCl6", "space_group": "P4_2/m", "property": "refractive index and optical absorption", "method": {"name": "r²SCAN with spin–orbit coupling, by independent particles, with the shift that would give HSE06's gap without the coupling, and without excitons, local fields or phonons", "program": "dft", "known_error": "In our tests it missed 15 measured gaps of compounds of Tl, Pb or Bi by 0.4 eV on average, mostly too low, and eight refractive indices were 4% too high."}, "notes": ["Each transition is smeared by 0.1 eV, which limits how well an onset is placed.", "In our tests on five halides of Tl or Pb, HSE06's gap with the coupling was 0.4 to 1.0 eV narrower than the measured one.", "The remaining notes are on the crystal's structure and ground state.", "Without spin–orbit coupling, the gap in r²SCAN+rVV10 of a compound of Pb, Bi or Po can be far wider than the real one, as it is in PbTe and Bi₂Te₃.", "With spin–orbit coupling a gap in r²SCAN+rVV10 is usually too narrow, so it needn't be nearer the real one than the gap without."], "values": {"refractive_index_at_long_wavelengths": 2.21, "electronic_permittivity": 4.88, "refractive_index_at_589_nm": 2.35, "refractive_index_at_589_nm_by_polarisation": {"across c": 2.36, "along c": 2.32}, "birefringence_at_long_wavelengths": 0.04, "birefringence_at_589_nm": 0.047, "abbe_number": 10, "onset_of_direct_absorption_at_1_per_μm_eV": 2.94, "onset_above_band_gap_eV": 0.1, "onset_of_direct_absorption_at_10_per_μm_eV": 3.3, "direct_absorption_at_589_nm_per_μm": 0, "efficiency_of_an_ideal_solar_cell_0.5_μm_thick_by_direct_absorption_percent": 5.0}, "structure": {"cell": {"a": 8.875, "c": 7.368}, "sites": [["Tl", "2a", 0, 0, 0], ["Tl", "4j", 0.4166, 0.2327, 0], ["Bi", "2c", 0, 0.5, 0], ["Cl", "4j", 0.2982, 0.5659, 0], ["Cl", "8k", 0.0676, 0.294, 0.2573]], "relaxed_in": "r²SCAN+rVV10", "starting_structure": "a calculated one from the Materials Project"}, "ground_state": {"method": "r²SCAN+rVV10", "program": "dft", "energy_above_hull_meV_per_atom": 11, "magnetic_order": "none"}, "notes_on_the_results": {"notes": ["Every transition is moved up by 0.39 eV, which without the coupling would make the least direct gap 3.70 eV, as in HSE06. The coupling narrows r²SCAN's least direct gap by 0.75 eV, to 2.56 eV, which the shift makes 2.94 eV. It narrows r²SCAN's band gap by 0.68 eV, and the same change turns the 3.52 eV in HSE06 into 2.84 eV.", "All polarisations reach 1 per μm together, at 2.94 eV.", "Up to 10 eV, the mean ε₂, smoothed by 0.1 eV, has peaks of 2.9 at 3.6 eV and 6.7 at 5.8 eV.", "Sunlight (AM1.5G) offers 2.8 mA/cm² above the band gap of 2.84 eV, of which a film 500 nm thick on a mirror, with no reflection at its front, absorbs 2.1 by direct transitions. With only the radiative loss of a perfect absorber with that gap, a film's efficiency would be 5.0%.", "Without the coupling, by the same functional and shift, absorption would reach 1 per μm at 3.75 eV, which is 0.23 eV above its band gap of 3.52 eV; the spread between polarisations would be 0.26 eV; the index at 589 nm would be 2.25; the Abbe number would be 16.3; a film's efficiency would be 0.4%."]}, "run_times": {"this_property": ["r²SCAN single point, 2 runs (20 atoms): 13 s (3×3×3 k-mesh) and 20 s (72 k-points) on 4 vCPUs (AMD EPYC).", "r²SCAN single point with band energies (20 atoms, 3×3×3 k-mesh, bands at 31 k-points): 6 s on 16 vCPUs (AMD EPYC).", "r²SCAN single point with band energies (20 atoms, 3×3×3 k-mesh, bands at 9 k-points): 15 s on 4 vCPUs (AMD EPYC).", "HSE06 single point with band energies (20 atoms, 3×3×3 k-mesh, bands at 6 k-points): 39 s on 16 vCPUs (AMD EPYC).", "r²SCAN+SOC single point with band energies (20 atoms, 3×3×3 k-mesh, with a search for the band edges over many further k-points): 21 s on 16 vCPUs (AMD EPYC).", "r²SCAN+SOC single point with independent-particle optics (20 atoms, 36 k-points, 972-point k-mesh for the optics, 206 empty bands): 58 min on 32 vCPUs (AMD EPYC).", "r²SCAN single point with independent-particle optics (20 atoms, 36 k-points, 972-point k-mesh for the optics, 103 empty bands): 3.9 min on 16 vCPUs (AMD EPYC).", "r²SCAN single point with independent-particle optics (20 atoms, 36 k-points, 103 empty bands, k·p interpolation between the k-points): 12 min on 4 vCPUs (AMD EPYC).", "Together these used 33 vCPU-hours."]}}